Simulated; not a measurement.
{"material": "amorphous SiO₂/largely crystalline HfO₂ with an oxide layer of 75% Ti and 25% Y", "family": "dipole layers between amorphous silica and largely crystalline hafnia", "design": {"dopant": "Ti", "codopant": "Y", "share": 25}, "added_cations_1e14_per_cm2": {"Ti": 5.44, "Y": 1.81}, "method": "Learned potentials made this structure. NEP89 quenched the two films, and PET-MAD relaxed them, and then, with every mass set to 25 u, melted the middle of the stack at 5000 K, held it at 3200 K for 4.5 ps, cooled it to 1400 K in 9 ps and then to 100 K, and relaxed it. r²SCAN at 500 eV (PAW, Γ point, dipole correction) then relaxed it for up to 12 steps, towards 0.12 eV/Å. Atoms tagged 0 stayed where the potentials put them, and those tagged 2 moved as one body. The undoped stacks' and crystalline oxides' values were calculated beforehand in the DFT code, with the same PAW files. A threshold shift is the vacuum step of a blank, which is the same stack with a layer of HfO₂, less this stack's.", "check_against_measurements": "This method missed its check: for six elements, differences between mean shifts were 0.32 V off, where 0.25 was allowed and predicting no change gives 0.44. That supports a large change's direction, and not its size. The other quantities are unchecked. Measured with Ti alone, in other stacks: about +0.25 V for 1 nm of its oxide (Maeng et al., Applied Physics Letters 96, 082905, 2010). Measured with Y alone, in other stacks: −0.14 V for 0.1 nm of its oxide, and −0.22 V for 0.7 nm (Zheng et al., IEEE Transactions on Electron Devices, 2022).", "limits": "There is no silicon channel, gate metal or fixed charge, and the layer was put at the interface by hand. The potentials have no explicit long-range electrostatics. PET-MAD's energies favour large dipoles more than r²SCAN's do, so it probably exaggerates differences between layers. The slab's free faces can set its gap. The melt's height is fixed by an assumed volume for each oxide, which the added thickness mostly repeats.", "note": "This is one small glass. Its step scatters from glass to glass by 0.6 to 1.2 V, depending on the layer, so only the mean of many is a prediction. A state's shares are as the DFT code divides it among the atoms, and another division would give other shares.", "zero_of_the_shifts": "The blank only adds HfO₂ to HfO₂, which should shift nothing, yet its vacuum step lies 0.26 ± 0.05 V from that of the stack with no layer, for an unknown cause. So the zero of these shifts is unsure by about that much, and those from the blank were mostly more negative than the measured ones. This layer's mean shift is negative from the blank and positive from the stack with no layer, so the calculation doesn't show which way it moves a threshold.", "threshold_shift_of_all_cells_V": {"mean": -0.105, "standard_error": 0.063, "cells": 127, "mean_from_the_stack_with_no_layer": 0.158}, "r2SCAN": {"vacuum_step_hafnia_less_silica_eV": -1.25, "slab_gap_eV": 3.266, "highest_filled_state_shares": {"Si": 0.0, "O": 0.95, "Hf": 0.05, "Ti": 0.0, "Y": 0.0}, "lowest_empty_state_shares": {"Si": 0.01, "O": 0.22, "Hf": 0.01, "Ti": 0.75, "Y": 0.01}, "threshold_shift_V": -0.725, "largest_force_left_eV_per_angstrom": 0.118, "dopants": {"Ti": {"effective_coordination_number": 4.18, "oxygen_bond_angstrom": 1.862, "share_of_its_oxygens_on_Si": 0.48, "share_of_its_oxygens_on_Hf": 0.3}, "Y": {"effective_coordination_number": 4.83, "oxygen_bond_angstrom": 2.253, "share_of_its_oxygens_on_Si": 0.67, "share_of_its_oxygens_on_Hf": 0.25}}, "Si_O_Si_bridges": 41, "oxygens_on_one_Si": 14, "O_O_bonds": 0}, "structure_from_the_learned_potentials": {"cell_angstrom": [10.5, 10.5, 29.0], "elements": "Si Si O O O Si O Si Si O O Si O O Si O O O O O O Si O O Si Si Si Si O O O Si O O O O Si O Si O O O O O Si O O O Si O O Si O Si O O Si O O O Si O Si O O O O O Si O Si O O O O Hf O Hf O Hf O O Hf O Hf Hf O O Hf O O O Hf O Hf O Hf O O O Hf O Hf O Hf Hf O Hf O O O O O O O O O O O O Hf O O O O Hf Hf O O Hf O O O Hf Hf Hf O Hf O O Hf O O O O O O O Ti O O Ti Ti Y Ti O Ti O O Y O O Ti O O O O", "tags": "01101100010001111011011010111101100111011111110010010011101000001100010021211111222212222112121221111122111221211121212122121212122221222111221111111111111111111111111", "positions_angstrom": [[5.265, 9.789, 6.208], [7.614, 5.722, 9.297], [1.544, 8.656, 16.344], [4.364, 3.748, 6.613], [8.684, 5.135, 10.368], [1.683, 5.478, 12.27], [2.082, 4.79, 7.264], [4.171, 7.804, 8.222], [0.012, 1.104, 6.935], [3.403, 9.307, 11.873], [4.382, 6.175, 7.941], [0.307, 8.926, 5.944], [2.952, 1.602, 7.418], [8.069, 0.596, 11.548], [10.408, 8.556, 10.87], [4.331, 1.797, 15.144], [5.883, 3.614, 16.165], [5.263, 8.869, 7.586], [9.617, 2.722, 10.783], [1.399, 8.65, 10.283], [6.665, 4.502, 8.734], [2.806, 8.128, 10.913], [1.786, 2.927, 9.151], [0.81, 10.486, 6.047], [0.703, 10.494, 13.088], [8.231, 9.89, 6.181], [2.311, 8.701, 14.961], [6.612, 6.88, 11.901], [3.006, 4.559, 12.594], [10.186, 9.835, 11.922], [0.596, 0.721, 8.434], [4.652, 3.395, 15.092], [10.317, 0.904, 14.064], [3.448, 6.298, 5.573], [4.139, 8.991, 5.282], [7.039, 2.605, 10.506], [3.203, 0.456, 11.543], [8.108, 2.879, 12.966], [2.056, 1.378, 8.752], [2.438, 6.792, 11.675], [9.32, 8.52, 9.701], [8.889, 8.369, 14.048], [6.779, 6.744, 10.278], [1.139, 5.77, 16.123], [10.021, 4.222, 10.305], [4.523, 1.012, 12.205], [1.498, 8.148, 5.153], [10.365, 4.466, 8.74], [8.225, 2.222, 11.514], [6.758, 9.815, 5.522], [2.825, 8.132, 7.363], [5.934, 3.373, 9.682], [8.307, 6.558, 8.033], [2.994, 7.885, 5.756], [3.946, 7.972, 9.79], [2.886, 0.651, 9.947], [4.602, 4.625, 12.302], [8.932, 0.849, 6.572], [9.982, 7.332, 11.788], [9.318, 9.075, 5.255], [3.603, 5.219, 6.833], [0.397, 2.699, 6.825], [4.455, 2.186, 7.22], [5.073, 0.924, 6.383], [4.932, 4.013, 10.822], [0.782, 4.743, 11.148], [5.297, 2.321, 8.619], [10.45, 8.149, 7.362], [1.056, 3.74, 7.934], [5.207, 6.154, 12.322], [9.045, 8.014, 8.192], [8.076, 9.159, 7.614], [2.055, 5.649, 23.787], [2.104, 7.057, 19.895], [9.05, 5.649, 23.784], [9.088, 8.737, 18.544], [7.46, 9.837, 18.226], [3.882, 6.041, 19.564], [6.204, 8.932, 15.484], [7.195, 0.639, 19.683], [9.044, 2.84, 23.843], [2.049, 0.399, 23.793], [0.302, 1.691, 23.421], [0.305, 0.437, 21.838], [9.059, 3.22, 18.457], [9.057, 9.528, 22.324], [9.055, 0.4, 23.795], [0.301, 3.164, 22.035], [3.802, 6.939, 23.42], [9.031, 1.783, 19.912], [5.648, 6.931, 19.463], [5.552, 8.089, 23.847], [7.304, 5.877, 19.71], [5.548, 0.399, 23.78], [1.977, 8.521, 18.339], [7.31, 0.432, 21.837], [2.053, 4.277, 22.316], [8.88, 7.13, 19.818], [1.924, 4.499, 20.166], [3.69, 2.051, 17.807], [5.413, 3.193, 18.308], [5.494, 9.862, 20.223], [9.048, 4.274, 22.318], [7.288, 5.685, 21.838], [0.327, 5.943, 19.802], [3.832, 0.446, 19.695], [2.111, 1.801, 19.899], [5.545, 4.279, 22.32], [2.055, 2.841, 23.844], [7.759, 6.111, 12.776], [2.052, 8.091, 23.846], [9.09, 0.019, 16.295], [2.106, 9.732, 20.164], [8.109, 5.1, 17.876], [7.307, 8.41, 22.035], [9.204, 2.892, 16.156], [5.548, 5.647, 23.798], [9.066, 9.838, 20.27], [3.79, 0.43, 21.832], [0.257, 4.611, 18.209], [5.553, 9.52, 22.316], [5.545, 2.839, 23.844], [0.292, 9.815, 18.36], [3.804, 8.406, 22.027], [5.383, 1.78, 19.729], [3.797, 1.69, 23.414], [2.003, 3.259, 18.561], [3.8, 3.153, 22.019], [5.714, 4.428, 19.954], [7.302, 6.938, 23.422], [0.305, 8.41, 22.025], [0.307, 5.686, 21.833], [7.295, 3.159, 22.025], [0.292, 0.714, 19.778], [0.305, 6.943, 23.416], [2.054, 9.527, 22.318], [3.807, 5.682, 21.836], [9.741, 5.996, 16.803], [1.614, 1.249, 16.084], [3.463, 9.874, 15.012], [7.298, 1.693, 23.416], [9.058, 8.089, 23.847], [3.701, 4.489, 18.264], [9.058, 4.502, 20.194], [7.417, 0.004, 14.005], [0.282, 2.074, 18.104], [9.0, 5.605, 14.998], [3.477, 4.424, 15.472], [8.156, 9.684, 12.658], [3.385, 10.025, 17.884], [3.314, 6.974, 17.674], [2.844, 6.064, 16.068], [7.896, 9.127, 15.611], [5.212, 10.01, 13.68], [3.251, 0.767, 16.361], [1.3, 9.145, 13.765], [10.183, 1.33, 15.901], [0.224, 7.254, 18.195], [7.253, 2.333, 18.221], [7.718, 3.844, 14.747], [5.301, 3.851, 13.618], [6.633, 8.507, 12.298], [9.436, 6.66, 13.418], [0.658, 5.821, 13.462], [1.832, 0.858, 12.336], [8.614, 7.741, 16.75], [3.083, 7.294, 14.703]]}, "structure_after_r2SCAN": {"cell_angstrom": [10.5, 10.5, 29.0], "elements": "Si Si O O O Si O Si Si O O Si O O Si O O O O O O Si O O Si Si Si Si O O O Si O O O O Si O Si O O O O O Si O O O Si O O Si O Si O O Si O O O Si O Si O O O O O Si O Si O O O O Hf O Hf O Hf O O Hf O Hf Hf O O Hf O O O Hf O Hf O Hf O O O Hf O Hf O Hf Hf O Hf O O O O O O O O O O O O Hf O O O O Hf Hf O O Hf O O O Hf Hf Hf O Hf O O Hf O O O O O O O Ti O O Ti Ti Y Ti O Ti O O Y O O Ti O O O O", "tags": "01101100010001111011011010111101100111011111110010010011101000001100010021211111222212222112121221111122111221211121212122121212122221222111221111111111111111111111111", "positions_angstrom": [[5.265, 9.789, 6.208], [7.614, 5.717, 9.284], [1.497, 8.51, 16.249], [4.364, 3.748, 6.613], [8.676, 5.118, 10.357], [1.674, 5.467, 12.238], [2.082, 4.79, 7.264], [4.171, 7.804, 8.222], [0.012, 1.104, 6.935], [3.417, 9.293, 11.858], [4.382, 6.175, 7.941], [0.307, 8.926, 5.944], [2.952, 1.602, 7.418], [8.102, 0.549, 11.465], [10.418, 8.537, 10.846], [4.295, 1.683, 15.052], [5.805, 3.515, 16.106], [5.263, 8.869, 7.586], [9.637, 2.704, 10.762], [1.407, 8.646, 10.26], [6.665, 4.502, 8.734], [2.806, 8.12, 10.904], [1.791, 2.927, 9.147], [0.81, 10.486, 6.047], [0.702, 10.454, 13.051], [8.231, 9.89, 6.181], [2.285, 8.584, 14.879], [6.571, 6.86, 11.854], [2.985, 4.532, 12.546], [10.188, 9.809, 11.886], [0.596, 0.721, 8.434], [4.581, 3.291, 15.033], [10.301, 0.869, 14.002], [3.448, 6.298, 5.573], [4.139, 8.991, 5.282], [7.071, 2.57, 10.445], [3.213, 0.439, 11.515], [8.094, 2.815, 12.912], [2.056, 1.378, 8.752], [2.43, 6.783, 11.656], [9.316, 8.531, 9.693], [8.865, 8.323, 13.968], [6.761, 6.742, 10.237], [1.052, 5.65, 16.055], [10.016, 4.21, 10.296], [4.529, 1.011, 12.169], [1.498, 8.148, 5.153], [10.365, 4.466, 8.74], [8.242, 2.174, 11.458], [6.758, 9.815, 5.522], [2.825, 8.132, 7.363], [5.951, 3.361, 9.668], [8.307, 6.558, 8.033], [2.994, 7.885, 5.756], [3.949, 7.968, 9.786], [2.895, 0.638, 9.926], [4.579, 4.594, 12.264], [8.932, 0.849, 6.572], [9.993, 7.296, 11.741], [9.318, 9.075, 5.255], [3.603, 5.219, 6.833], [0.397, 2.699, 6.825], [4.455, 2.186, 7.22], [5.073, 0.924, 6.383], [4.938, 3.967, 10.805], [0.786, 4.741, 11.11], [5.297, 2.321, 8.619], [10.45, 8.149, 7.362], [1.056, 3.74, 7.934], [5.175, 6.124, 12.278], [9.045, 8.014, 8.192], [8.076, 9.159, 7.614], [1.96, 5.496, 23.689], [2.014, 6.924, 19.816], [8.955, 5.496, 23.686], [9.009, 8.606, 18.462], [7.407, 9.738, 18.1], [3.795, 5.899, 19.487], [6.173, 8.886, 15.398], [7.104, 0.503, 19.58], [8.948, 2.687, 23.745], [1.954, 0.246, 23.695], [0.206, 1.538, 23.323], [0.21, 0.284, 21.74], [8.963, 3.084, 18.378], [8.962, 9.375, 22.226], [8.96, 0.247, 23.697], [0.206, 3.01, 21.937], [3.707, 6.786, 23.322], [8.95, 1.643, 19.822], [5.556, 6.785, 19.356], [5.457, 7.936, 23.749], [7.213, 5.738, 19.623], [5.453, 0.245, 23.682], [1.886, 8.385, 18.246], [7.215, 0.279, 21.739], [1.958, 4.123, 22.218], [8.79, 6.986, 19.73], [1.822, 4.354, 20.067], [3.623, 1.936, 17.71], [5.33, 3.069, 18.238], [5.408, 9.725, 20.115], [8.953, 4.121, 22.22], [7.193, 5.532, 21.739], [0.243, 5.808, 19.712], [3.748, 0.309, 19.607], [2.027, 1.669, 19.791], [5.45, 4.126, 22.222], [1.96, 2.688, 23.746], [7.719, 6.084, 12.711], [1.957, 7.938, 23.747], [9.038, -0.021, 16.203], [2.015, 9.597, 20.064], [8.01, 4.981, 17.781], [7.212, 8.256, 21.937], [9.121, 2.827, 16.085], [5.453, 5.494, 23.7], [8.977, 9.697, 20.17], [3.695, 0.277, 21.734], [0.152, 4.482, 18.117], [5.458, 9.367, 22.218], [5.45, 2.686, 23.746], [0.202, 9.686, 18.251], [3.708, 8.252, 21.929], [5.284, 1.65, 19.647], [3.702, 1.536, 23.315], [1.916, 3.126, 18.46], [3.704, 3.0, 21.921], [5.628, 4.292, 19.886], [7.207, 6.785, 23.323], [0.21, 8.256, 21.927], [0.212, 5.533, 21.734], [7.2, 3.006, 21.927], [0.211, 0.575, 19.675], [0.21, 6.79, 23.317], [1.959, 9.374, 22.22], [3.712, 5.529, 21.738], [9.647, 5.877, 16.724], [1.572, 1.151, 16.007], [3.453, 9.737, 14.959], [7.203, 1.54, 23.318], [8.962, 7.936, 23.749], [3.616, 4.351, 18.205], [8.959, 4.358, 20.1], [7.416, -0.037, 13.922], [0.19, 1.944, 18.008], [8.941, 5.525, 14.899], [3.37, 4.264, 15.43], [8.143, 9.637, 12.577], [3.299, 9.902, 17.791], [3.22, 6.83, 17.599], [2.755, 5.941, 15.99], [7.865, 9.074, 15.528], [5.201, 10.0, 13.622], [3.201, 0.655, 16.286], [1.286, 9.087, 13.697], [10.132, 1.288, 15.839], [0.135, 7.132, 18.113], [7.16, 2.187, 18.141], [7.641, 3.786, 14.67], [5.253, 3.806, 13.582], [6.592, 8.477, 12.245], [9.404, 6.605, 13.357], [0.638, 5.793, 13.426], [1.838, 0.816, 12.31], [8.577, 7.66, 16.625], [3.017, 7.157, 14.61]]}, "run_times": ["melt and quench of 2 cells with the learned potential PET-MAD, 64 runs (167 atoms): 3,027 to 7,310 s each on 4 vCPUs (AMD EPYC, Intel Xeon).", "r²SCAN relaxation, 128 runs (167 atoms): 113 to 884 s each on 16 vCPUs (AMD EPYC, Intel Xeon).", "HSE06 single point, 4 runs (167 atoms): 478 to 940 s each on 16 vCPUs (AMD EPYC, Intel Xeon)."]}